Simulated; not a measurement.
{"formula": "Hf2SbTe2", "space_group": "P2_1/m", "property": "Mössbauer parameters", "of": {"nucleus": "121Sb"}, "method": {"name": "r²SCAN+rVV10", "program": "dft", "known_error": "In our tests its isomer shifts missed 16 measured ones by 0.5 mm/s on average, and its quadrupole couplings missed 83 measured ones of various elements, three of them Sb's, by 10% in the median."}, "notes": ["The parameters are for atoms at rest. Velocities are for the γ ray of 37.13 keV. The coupling is eQVzz, for the ground level's tabulated quadrupole moment Q of −543 mb (Stone, IAEA, INDC(NDS)-0833, 2021).", "The isomer shift is against InSb, from the density at the nucleus by a straight line that is fitted to the measured shifts of 16 sites. In our tests that line put InSb itself at +0.47 mm/s, and not at zero. How well it ranks similar crystals hasn't been tested.", "Spin–orbit coupling is left out, which can move the gradients at and beside Hf, Sb and Te. In our tests it moved some heavy elements' by next to nothing, and Bi's in Bi₂Se₃ by over half."], "values": {"sites": {"Sb": {"isomer_shift_mm_per_s": 1.1, "quadrupole_coupling_mm_per_s": 2.9, "Vzz_1e21_V_per_m2": -6.61, "asymmetry": 0.19, "Vzz_axis": "at 44° to its shortest bond (to Hf)"}}}, "structure": {"cell": {"a": 7.086, "b": 4.002, "c": 10.171, "beta": 104.45}, "sites": [["Hf", "2e", 0.129, 0.25, 0.1578], ["Hf", "2e", 0.256, 0.25, 0.4941], ["Sb", "2e", 0.9934, 0.25, 0.6739], ["Te", "2e", 0.5297, 0.25, 0.3245], ["Te", "2e", 0.7362, 0.25, 0.9992]], "relaxed_in": "r²SCAN+rVV10", "starting_structure": "a calculated one from the Alexandria database"}, "ground_state": {"method": "r²SCAN+rVV10", "program": "dft", "energy_above_hull_meV_per_atom": 43, "magnetic_order": "none"}, "notes_on_the_results": {"notes": ["By Löwdin's projections, Sb's valence shell holds 1.57 s and 3.75 p electrons, of which the p orbital along the axis of Vzz holds 1.30 electrons, and the two across it 1.22 each on average. These counts move charge from anions to cations, so they compare only between sites with like neighbours, and to about 0.03 electron. In our tests an imbalance of under 0.2 electron followed the gradient poorly. In a few test crystals an s electron was worth about −19 mm/s of shift, and a p electron +1."]}, "run_times": {"this_property": ["r²SCAN+rVV10 single point with electric field gradients, 2 runs (10 atoms): 46 s (700 k-points) and 1.7 min (1,400 k-points) on 16 vCPUs (Intel Xeon).", "r²SCAN+rVV10 single point (10 atoms, 336 k-points): 17 s on 16 vCPUs (AMD EPYC).", "Together these used 44 vCPU-minutes."]}}